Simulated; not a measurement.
{"material": "amorphous SiO₂/largely crystalline HfO₂ with an oxide layer of Pm, at 3.6×10¹⁴ cations/cm²", "family": "thinner and thicker dipole layers between amorphous silica and largely crystalline hafnia", "design": {"dopant": "Pm", "codopant": null, "share": 50, "cations": 4}, "added_cations_1e14_per_cm2": {"Pm": 3.63}, "method": "Learned potentials made this structure. NEP89 quenched the two films, and PET-MAD relaxed them, and then, with every mass set to 25 u, melted the middle of the stack at 5000 K, held it at 3200 K for 4.5 ps, cooled it to 1400 K in 9 ps and then to 100 K, and relaxed it. r²SCAN in our DFT code at 500 eV (PAW, Γ point, dipole correction) then relaxed it for up to 12 steps, towards 0.12 eV/Å. Atoms tagged 0 stayed where the potentials put them, and those tagged 2 moved as one body. The undoped stacks' and crystalline oxides' values were calculated beforehand in our DFT code, with the same PAW files. A threshold shift is the vacuum step of a blank, which is the same stack with a layer of HfO₂, less this stack's. The learned potential is poor for open 4f shells, so it melted La in place of Pm, and only the DFT relaxation tells the two apart. There Pm is trivalent, with its 4f electrons held in the core, so their levels are left out of the gap. The blank's layer has as many cations as this one. What HSE06 adds to the blank is taken from a blank with eight. No cell was tested for whether bonds still join the silica to the hafnia.", "check_against_measurements": "At this dose the method failed its check. With La, Al and Y, mean shifts from the blank were 0.165 V off, where predicting no shift gives 0.166, though the three came out in the measured order. From the stack with no layer, which wasn't the check's zero, they were 0.05 V off. The measured values were interpolated or scaled from other doses, and the other elements and quantities are unchecked at this one. No measured shift was compared for Pm.", "limits": "There is no silicon channel, gate metal or fixed charge, and the layer was put at the interface by hand. The potentials have no explicit long-range electrostatics. PET-MAD's energies favour large dipoles more than r²SCAN's do, so it probably exaggerates differences between layers. The slab's free faces can set its gap. The melt's height is fixed by an assumed volume for each oxide, which the added thickness mostly repeats.", "note": "This is one small glass. Its step scatters from glass to glass by 0.6 to 1.2 V, depending on the layer, so only the mean of many is a prediction. A state's shares are as our DFT code divides it among the atoms, and another division would give other shares.", "caution": "Some of these results are doubtful; see the notes after them.", "zero_of_the_shifts": "The blank only adds HfO₂ to HfO₂, which should shift nothing, yet its vacuum step lies 0.21 ± 0.05 V from that of the stack with no layer, for an unknown cause. So the zero of these shifts is unsure by about that much, and those from the blank were mostly more negative than the measured ones.", "threshold_shift_of_all_cells_V": {"mean": -0.421, "standard_error": 0.082, "cells": 128, "mean_from_the_stack_with_no_layer": -0.207}, "r2SCAN": {"vacuum_step_hafnia_less_silica_eV": -1.135, "slab_gap_eV": 4.417, "highest_filled_state_shares": {"O": 0.95, "Si": 0.04, "Hf": 0.01, "Pm": 0.01}, "lowest_empty_state_shares": {"O": 0.39, "Si": 0.0, "Hf": 0.6, "Pm": 0.0}, "threshold_shift_V": -0.241, "largest_force_left_eV_per_angstrom": 0.531, "dopants": {"Pm": {"effective_coordination_number": 5.72, "oxygen_bond_angstrom": 2.387, "share_of_its_oxygens_on_Si": 0.62, "share_of_its_oxygens_on_Hf": 0.52}}, "Si_O_Si_bridges": 41, "oxygens_on_one_Si": 14, "O_O_bonds": 0}, "structure_from_the_learned_potentials": {"cell_angstrom": [10.5, 10.5, 28.0], "elements": "O O O O Si O O Si O O O Si O O Si O O Si O O O O O O O O O O Si O Si O Si O O Si O Si O O O O Si O Si O O Si O O Si Si Si O O Si O O O O O Si Si O Si Si O Si Si Si O O O O O O O O O O Hf Hf Hf Hf Hf O Hf O O Hf Hf O O O O O O O O Hf O O O Hf Hf O Hf O O Hf Hf O Hf O O Hf O O O O O O Hf O O Hf Hf Hf O O Hf Hf Hf O Hf O O O O O O O O O O O Pm O Pm Pm O O Pm O", "tags": "0100001010110000100011001011011001110111011010101010100011111110001101102121212122212111221212222211221212211112222121111221121121112222111112211111111111", "positions_angstrom": [[1.927, 1.31, 7.636], [10.257, 6.447, 14.927], [3.949, 4.829, 5.864], [0.362, 1.265, 5.515], [1.901, 1.433, 6.003], [4.692, 8.739, 5.38], [8.677, 5.513, 11.507], [2.369, 4.428, 5.994], [10.358, 3.646, 11.79], [0.579, 6.617, 7.438], [2.35, 8.091, 10.476], [7.157, 4.871, 11.735], [9.398, 4.539, 7.215], [5.057, 4.369, 8.065], [8.849, 8.543, 6.06], [2.846, 0.21, 5.488], [0.509, 8.543, 12.439], [0.757, 1.27, 8.752], [10.086, 7.746, 5.339], [2.122, 8.178, 5.859], [9.349, 1.513, 10.754], [1.236, 5.527, 16.684], [7.41, 8.107, 5.427], [7.438, 3.297, 8.441], [5.142, 2.478, 9.797], [5.612, 6.641, 6.674], [4.8, 7.708, 9.255], [6.511, 6.114, 12.585], [5.364, 5.053, 6.634], [2.239, 5.58, 14.212], [6.514, 1.927, 12.792], [6.166, 9.104, 7.498], [8.04, 3.655, 6.964], [0.748, 6.158, 11.588], [10.459, 4.885, 9.495], [9.64, 9.014, 9.047], [9.86, 1.13, 7.947], [0.187, 2.12, 11.424], [4.935, 1.956, 12.894], [1.175, 2.125, 10.042], [2.357, 2.89, 5.441], [8.398, 9.713, 9.918], [1.379, 6.449, 15.263], [6.804, 4.389, 6.153], [2.162, 3.955, 13.875], [1.598, 4.3, 7.45], [4.439, 7.741, 11.914], [5.981, 8.136, 6.191], [8.884, 10.158, 12.576], [1.528, 5.65, 5.24], [3.943, 8.286, 10.509], [9.491, 1.085, 6.36], [6.004, 3.649, 9.176], [8.904, 10.156, 5.908], [3.611, 9.394, 7.686], [0.962, 7.053, 5.921], [7.049, 1.33, 14.216], [10.21, 7.802, 9.978], [6.409, 4.746, 10.33], [0.478, 10.061, 9.147], [7.148, 3.466, 12.542], [8.376, 0.285, 11.186], [5.56, 7.394, 13.006], [8.875, 8.168, 7.634], [4.966, 9.235, 8.577], [0.256, 5.11, 7.953], [6.482, 8.674, 13.3], [10.202, 5.057, 11.069], [3.306, 9.262, 6.087], [0.902, 7.743, 11.138], [4.466, 9.882, 10.066], [8.444, 2.309, 6.14], [2.627, 6.559, 22.698], [2.443, 10.457, 19.038], [2.623, 1.31, 22.701], [3.929, 9.913, 16.904], [6.125, 8.999, 22.757], [7.698, 2.885, 17.948], [4.372, 1.349, 20.747], [4.808, 6.976, 14.381], [9.626, 5.188, 21.227], [4.375, 2.602, 22.331], [0.876, 7.851, 22.329], [7.088, 2.366, 16.05], [7.874, 7.852, 22.328], [9.241, 9.06, 15.134], [1.028, 6.328, 18.635], [9.772, 0.265, 19.071], [7.874, 1.352, 20.746], [0.875, 2.601, 22.33], [0.928, 1.409, 18.451], [2.626, 9.0, 22.76], [7.58, 0.448, 16.633], [0.877, 4.073, 20.941], [0.871, 1.35, 20.745], [2.626, 3.751, 22.758], [9.624, 6.556, 22.699], [7.872, 6.601, 20.744], [4.103, 5.316, 16.96], [2.056, 9.115, 17.129], [6.123, 6.558, 22.699], [9.625, 3.747, 22.752], [2.677, 7.703, 18.469], [2.628, 10.438, 21.232], [9.062, 7.573, 16.447], [6.125, 1.309, 22.701], [6.125, 5.188, 21.228], [7.918, 8.571, 17.741], [9.775, 5.306, 19.146], [7.921, 4.662, 18.598], [4.244, 0.735, 18.406], [7.875, 9.325, 20.941], [6.125, 10.438, 21.231], [9.626, 8.996, 22.752], [6.126, 3.75, 22.756], [7.924, 10.37, 18.458], [4.373, 6.599, 20.742], [3.156, 3.178, 14.926], [5.394, 7.47, 17.202], [0.188, 3.013, 17.582], [6.084, 5.315, 19.044], [4.375, 4.072, 20.941], [4.375, 7.85, 22.329], [6.022, 10.487, 19.094], [0.929, 0.272, 16.77], [7.876, 2.602, 22.329], [5.75, 6.045, 15.817], [3.953, 3.365, 16.622], [4.375, 9.323, 20.942], [2.669, 5.262, 19.153], [10.15, 4.132, 16.076], [4.305, 6.483, 18.609], [9.627, 10.438, 21.229], [0.879, 9.324, 20.942], [2.626, 5.187, 21.228], [7.875, 4.074, 20.94], [5.926, 4.018, 15.73], [8.562, 5.409, 16.848], [5.219, 1.821, 16.957], [0.221, 7.909, 17.645], [0.824, 1.272, 12.595], [9.626, 1.306, 22.702], [0.874, 6.599, 20.744], [0.704, 3.525, 14.505], [2.902, 2.313, 18.035], [1.996, 7.91, 15.542], [3.553, 1.862, 11.231], [7.354, 7.167, 15.333], [8.892, 7.88, 13.112], [6.132, 9.32, 15.628], [8.92, 2.747, 15.372], [2.551, 3.586, 12.381], [10.004, 0.722, 14.474], [6.948, 0.979, 11.515]]}, "structure_after_r2SCAN": {"cell_angstrom": [10.5, 10.5, 28.0], "elements": "O O O O Si O O Si O O O Si O O Si O O Si O O O O O O O O O O Si O Si O Si O O Si O Si O O O O Si O Si O O Si O O Si Si Si O O Si O O O O O Si Si O Si Si O Si Si Si O O O O O O O O O O Hf Hf Hf Hf Hf O Hf O O Hf Hf O O O O O O O O Hf O O O Hf Hf O Hf O O Hf Hf O Hf O O Hf O O O O O O Hf O O Hf Hf Hf O O Hf Hf Hf O Hf O O O O O O O O O O O Pm O Pm Pm O O Pm O", "tags": "0100001010110000100011001011011001110111011010101010100011111110001101102121212122212111221212222211221212211112222121111221121121112222111112211111111111", "positions_angstrom": [[1.927, 1.31, 7.636], [10.946, 6.194, 14.753], [3.949, 4.829, 5.864], [0.362, 1.265, 5.515], [1.901, 1.433, 6.003], [4.692, 8.739, 5.38], [8.668, 5.262, 11.514], [2.369, 4.428, 5.994], [10.621, 3.61, 11.82], [0.579, 6.617, 7.438], [2.639, 7.703, 10.447], [7.141, 4.645, 11.758], [9.398, 4.539, 7.215], [5.057, 4.369, 8.065], [8.849, 8.543, 6.06], [2.846, 0.21, 5.488], [0.899, 8.67, 12.219], [0.757, 1.27, 8.752], [10.086, 7.746, 5.339], [2.122, 8.178, 5.859], [9.562, 1.428, 10.856], [2.061, 5.329, 16.362], [7.41, 8.107, 5.427], [7.438, 3.297, 8.441], [5.25, 2.301, 9.666], [5.612, 6.641, 6.674], [4.996, 7.695, 9.244], [6.549, 5.79, 12.776], [5.364, 5.053, 6.634], [2.926, 5.57, 13.813], [6.51, 1.613, 12.645], [6.166, 9.104, 7.498], [8.04, 3.655, 6.964], [0.59, 6.216, 11.692], [10.519, 4.879, 9.514], [9.782, 8.952, 9.028], [9.86, 1.13, 7.947], [0.419, 2.085, 11.428], [4.956, 1.434, 12.631], [1.294, 2.133, 9.99], [2.357, 2.89, 5.441], [8.659, 9.547, 10.076], [2.082, 6.31, 14.977], [6.804, 4.389, 6.153], [2.914, 3.93, 13.558], [1.598, 4.3, 7.45], [4.783, 7.725, 11.962], [5.981, 8.136, 6.191], [9.252, 10.137, 12.727], [1.528, 5.65, 5.24], [4.175, 8.159, 10.557], [9.491, 1.085, 6.36], [5.996, 3.61, 9.16], [8.904, 10.156, 5.908], [3.611, 9.394, 7.686], [0.962, 7.053, 5.921], [7.037, 1.114, 14.113], [10.497, 7.718, 9.814], [6.335, 4.667, 10.378], [0.571, 10.059, 9.093], [7.106, 3.178, 12.434], [8.658, 0.143, 11.316], [5.982, 7.349, 12.98], [8.875, 8.168, 7.634], [4.966, 9.235, 8.577], [0.256, 5.11, 7.953], [7.129, 8.473, 13.016], [10.225, 4.98, 11.092], [3.306, 9.262, 6.087], [1.122, 7.674, 11.023], [4.464, 9.817, 10.087], [8.444, 2.309, 6.14], [3.508, 6.332, 22.34], [3.28, 10.284, 18.671], [3.504, 1.082, 22.343], [4.815, 9.722, 16.6], [7.006, 8.772, 22.399], [8.508, 2.434, 17.686], [5.253, 1.122, 20.389], [5.489, 7.229, 14.535], [10.506, 4.96, 20.868], [5.256, 2.375, 21.973], [1.757, 7.624, 21.97], [7.818, 2.228, 15.589], [8.755, 7.625, 21.97], [10.242, 8.838, 14.963], [1.891, 6.102, 18.294], [10.62, 0.153, 18.706], [8.755, 1.124, 20.388], [1.756, 2.374, 21.971], [1.772, 1.296, 18.07], [3.507, 8.772, 22.402], [8.606, 0.382, 16.059], [1.758, 3.846, 20.582], [1.752, 1.123, 20.387], [3.506, 3.523, 22.4], [10.505, 6.329, 22.341], [8.753, 6.374, 20.386], [4.941, 5.255, 16.61], [2.908, 8.952, 16.844], [7.004, 6.331, 22.34], [10.506, 3.52, 22.394], [3.551, 7.499, 18.117], [3.508, 10.21, 20.874], [9.824, 7.554, 16.359], [7.006, 1.082, 22.343], [7.006, 4.961, 20.87], [8.695, 8.765, 17.355], [10.611, 5.073, 18.763], [8.76, 4.293, 18.284], [5.083, 0.609, 18.078], [8.756, 9.097, 20.583], [7.006, 10.211, 20.873], [10.507, 8.769, 22.394], [7.007, 3.522, 22.397], [8.759, 10.754, 18.05], [5.254, 6.372, 20.384], [4.045, 3.301, 14.567], [6.446, 7.276, 17.061], [0.842, 2.807, 17.178], [6.956, 4.99, 18.719], [5.256, 3.845, 20.583], [5.256, 7.623, 21.97], [6.892, 10.405, 18.726], [1.77, 0.127, 16.405], [8.756, 2.375, 21.971], [6.666, 5.956, 15.565], [4.779, 3.302, 16.313], [5.256, 9.095, 20.584], [3.546, 5.048, 18.807], [10.838, 4.029, 15.67], [5.181, 6.32, 18.295], [10.508, 10.21, 20.871], [1.76, 9.097, 20.584], [3.506, 4.96, 20.87], [8.756, 3.847, 20.582], [6.721, 3.928, 15.472], [9.134, 5.154, 16.54], [6.035, 1.727, 16.696], [1.054, 7.751, 17.463], [1.244, 1.242, 12.47], [10.506, 1.078, 22.343], [1.755, 6.371, 20.386], [1.546, 3.413, 14.277], [3.688, 2.171, 17.674], [2.67, 7.778, 15.263], [3.64, 1.656, 10.99], [8.22, 7.154, 15.061], [9.446, 7.805, 13.088], [6.916, 9.197, 15.487], [9.607, 2.654, 14.845], [3.094, 3.556, 12.037], [10.733, 0.479, 14.412], [7.164, 0.707, 11.467]]}, "notes_on_the_results": {"known_limit": "Where our DFT code holds a lanthanide's 4f shell in the core, it uses pslibrary's PAW files with an added f projector. That projector was set by agreement with VASP, so a repeat in VASP isn't wholly independent. "}, "run_times": ["melt and quench of 2 cells with the learned potential PET-MAD, 64 runs (154 atoms): 2,827 to 5,290 s each on 4 vCPUs (AMD EPYC).", "r²SCAN relaxation in our DFT code, 128 runs (154 atoms): 116 to 854 s each on 16 vCPUs (AMD EPYC, Intel Xeon).", "HSE06 single point in our DFT code, 4 runs (154 atoms): 492 to 603 s each on 16 vCPUs (AMD EPYC)."]}